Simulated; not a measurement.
{"formula": "K2NaAlBi2", "space_group": "Ibam", "property": "Bader charges", "method": {"name": "r²SCAN+rVV10, with Bader's analysis of the density", "program": "our DFT code", "known_error": "In our tests on over 100 crystals, our DFT code's and VASP's mean charges of an element differed by 0.01 e in the median, and by about 0.3 e at most, in perchlorates, where our DFT code's match a calculation with all the electrons."}, "notes": ["A Bader charge is not an oxidation state: in a salt it's usually smaller, and in an alloy it also counts how the atoms share the space.", "Our own script averages the atoms' charges, and gives any maximum of the density on a bond between two like atoms of a non-metal or metalloid to those atoms.", "The values leave out spin–orbit coupling.", "The remaining notes are on the crystal's structure and ground state.", "The ground state's two gaps alone don't show whether spin–orbit coupling has inverted the bands.", "Without spin–orbit coupling, the gap in r²SCAN+rVV10 of a compound of Pb, Bi or Po can be far wider than the real one, as it is in PbTe and Bi₂Te₃.", "With spin–orbit coupling a gap in r²SCAN+rVV10 is usually too narrow, unless the bands are inverted, so it needn't be nearer the real one than the gap without."], "structure": {"cell": {"a": 7.134, "b": 16.021, "c": 7.059}, "sites": [["K", "8j", 0.2341, 0.1699, 0], ["Na", "4a", 0, 0, 0.25], ["Al", "4b", 0.5, 0, 0.25], ["Bi", "8j", 0.2089, 0.3978, 0]], "relaxed_in": "r²SCAN+rVV10", "starting_structure": "a calculated one from the Open Quantum Materials Database"}, "values": {"mean_charges_e": {"K": 0.75, "Na": 0.78, "Al": 1.29, "Bi": -1.79}, "mean_basin_volumes_Å3": {"K": 25.2, "Na": 10.7, "Al": 14.5, "Bi": 63.1}}, "ground_state": {"method": "r²SCAN+rVV10", "program": "our DFT code", "energy_above_hull_meV_per_atom": 0, "magnetic_order": "none"}, "run_times": {"this_property": ["Our DFT code, r²SCAN+rVV10 single point with Bader charges (12 atoms, 120 k-points): 45 s on 4 vCPUs (Intel Xeon)."]}}